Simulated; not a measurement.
{"formula": "NaCuZrSeS2", "space_group": "Cmcm", "property": "refractive index and optical absorption", "method": {"name": "r²SCAN by independent particles, moved to HSE06's gap, without excitons, local fields, phonons or spin–orbit coupling", "program": "dft", "known_error": "In our tests on 54 crystals with direct gaps over 1.2 eV, it missed the refractive index measured below the gap by 3% on average, while Abbe numbers were about a quarter too high, and absorption near the edge was often only half the measured."}, "notes": ["The onsets share the error of HSE06's gap. In our tests on nine compounds of Cu with an early transition metal, HSE06 was usually too wide, by 0.3 eV on average, and in two such oxides of Ag it was within 0.25.", "Coordinates of k are in the reciprocal axes of the conventional cell.", "The remaining notes are on the crystal's structure and ground state.", "r²SCAN puts Cu's and Ag's filled d levels too high, so such a compound's gap is typically 0.6 to 1.1 eV too narrow, and can close."], "caution": "Some of these results are doubtful; see the notes after them.", "structure": {"cell": {"a": 3.736, "b": 13.276, "c": 10.016}, "sites": [["Na", "4c", 0, 0.2339, 0.25], ["Cu", "4c", 0, 0.5281, 0.25], ["Zr", "4a", 0, 0, 0], ["Se", "4c", 0, 0.9113, 0.25], ["S", "8f", 0, 0.3747, 0.5644]], "relaxed_in": "r²SCAN", "starting_structure": "a calculated one from the Open Quantum Materials Database"}, "values": {"refractive_index_at_long_wavelengths": 2.84, "electronic_permittivity": 8.05, "refractive_index_at_589_nm": 3.33, "refractive_index_at_589_nm_by_polarisation": {"along a": 3.25, "along b": 2.71, "along c": 3.91}, "birefringence_at_long_wavelengths": 0.519, "birefringence_at_589_nm": 1.201, "abbe_number": null, "onset_of_direct_absorption_at_1_per_μm_eV": 1.11, "onset_above_band_gap_eV": 0.02, "onset_of_direct_absorption_at_10_per_μm_eV": 2.44, "direct_absorption_at_589_nm_per_μm": 5.8, "efficiency_of_an_ideal_solar_cell_0.5_μm_thick_by_direct_absorption_percent": 29.2}, "ground_state": {"method": "r²SCAN", "program": "dft", "energy_above_hull_meV_per_atom": 8, "magnetic_order": "none"}, "notes_on_the_results": {"notes": ["Every transition is moved up by 0.51 eV, which makes the least direct gap 1.10 eV, as in HSE06. That is also its band gap.", "The transition across r²SCAN's least direct gap, at the zone-boundary point k = (0, 1, 0), is weak: its Kane energy 2|p|²/m is 0.25 eV, as a mean over polarisations (0.74 along a, 0.00 along b and 0.00 along c). The first transition at that point whose mean Kane energy is 1 eV or more lies 1.54 eV higher.", "Some polarisation reaches 1 per μm at 1.10 eV, and at 2.01 eV all of them do, a spread of 0.91 eV. By axis, it is first reached at 1.10 eV along a, 1.80 eV along b and 2.01 eV along c.", "Up to 8 eV, the mean ε₂, smoothed by 0.1 eV, has peaks of 0.91 at 1.3 eV, 11 at 2.8 eV, 12 at 3.2 eV and 8.3 at 6.3 eV.", "Light of 589 nm lies above the direct gap, so the index there is the real part of a complex one, which we haven't tested and which can change fast with the wavelength. The mean index rises by 0.6686 from 656 to 486 nm, for an Abbe number of 3.5, which doesn't count, since the crystal absorbs at or near those wavelengths.", "Sunlight (AM1.5G) offers 44.2 mA/cm² above the band gap of 1.10 eV, of which a film 500 nm thick on a mirror, with no reflection at its front, absorbs 39.4. With only the radiative loss of a perfect absorber with that gap, a film's efficiency would be 29.2%."]}, "run_times": {"this_property": ["HSE06 single point with band energies (12 atoms, 81 k-points, bands at 5 k-points): 49 s on 16 vCPUs (Intel Xeon).", "r²SCAN single point with independent-particle optics (12 atoms, 144 k-points, 126 bands, k·p interpolation between the k-points): 2.1 min on 4 vCPUs (Intel Xeon).", "r²SCAN single point with independent-particle optics (12 atoms, 144 k-points, 1 k-point for the optics, 28 empty bands): 49 s on 4 vCPUs (Intel Xeon).", "Together these used 25 vCPU-minutes."]}}